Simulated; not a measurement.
{"formula": "KPN2", "space_group": "I-42d", "property": "refractive index and optical absorption", "method": {"name": "r²SCAN by independent particles, moved to HSE06's gap, without excitons, local fields, phonons or spin–orbit coupling", "program": "dft", "known_error": "In our tests on 54 crystals with direct gaps over 1.2 eV, it missed the refractive index measured below the gap by 3% on average, while Abbe numbers were about a quarter too high, and absorption near the edge was often only half the measured."}, "notes": ["The remaining notes are on the crystal's structure and ground state.", "The gap in r²SCAN is typically 20 to 30% too narrow, by our tests."], "values": {"refractive_index_at_long_wavelengths": 1.96, "electronic_permittivity": 3.83, "refractive_index_at_589_nm": 1.99, "refractive_index_at_589_nm_by_polarisation": {"across c": 2.0, "along c": 1.97}, "birefringence_at_long_wavelengths": 0.03, "birefringence_at_589_nm": 0.033, "abbe_number": 40, "onset_of_direct_absorption_at_1_per_μm_eV": 5.28, "onset_above_band_gap_eV": 0.01, "onset_of_direct_absorption_at_10_per_μm_eV": 5.9, "direct_absorption_at_589_nm_per_μm": 0, "efficiency_of_an_ideal_solar_cell_0.5_μm_thick_by_direct_absorption_percent": 0.0}, "structure": {"cell": {"a": 5.229, "c": 7.239}, "sites": [["K", "4a", 0, 0, 0], ["P", "4b", 0, 0, 0.5], ["N", "8d", 0.43, 0.25, 0.125]], "relaxed_in": "r²SCAN", "starting_structure": "a calculated one, made by putting other elements into a structure from the Materials Project or the Crystallography Open Database and relaxing it with the learned potential PET-OMat"}, "ground_state": {"method": "r²SCAN", "program": "dft", "energy_above_hull_meV_per_atom": 0, "magnetic_order": "none"}, "notes_on_the_results": {"notes": ["Every transition is moved up by 0.85 eV, which makes the least direct gap 5.27 eV, as in HSE06. That is also its band gap.", "The transition across r²SCAN's least direct gap, at Γ, is allowed: its Kane energy 2|p|²/m is 3.16 eV, as a mean over polarisations (4.7 across c and 0.00 along c). That is summed over the 2 transitions within about 0.03 eV of the lowest.", "Some polarisation reaches 1 per μm at 5.27 eV, and at 5.44 eV all of them do, a spread of 0.17 eV. By axis, it is first reached at 5.27 eV across c and 5.44 eV along c.", "Up to 12 eV, the mean ε₂, smoothed by 0.1 eV, has peaks of 3.6 at 7.1 eV, 4.2 at 8.3 eV, 5.0 at 9.0 eV and 4.7 at 10.5 eV.", "The onsets share the error of HSE06's gap. In our tests on crystals other than halides to which it gave 4 to 6 eV, HSE06 missed 14 measured band gaps by 0.4 eV on average, nearly always too narrow, and 28 edges of absorption by as much, either way."]}, "run_times": {"this_property": ["HSE06 single point with band energies (8 atoms, 75 k-points, bands at 1 k-point): 9 s on 16 vCPUs (Intel Xeon).", "r²SCAN single point with independent-particle optics (8 atoms, 192 k-points, 48-point k-mesh for the optics, 47 bands, k·p interpolation between the k-points): 19 s on 4 vCPUs (Intel Xeon).", "r²SCAN single point with independent-particle optics (8 atoms, 192 k-points, 1 k-point for the optics, 14 empty bands): 5 s on 4 vCPUs (AMD EPYC).", "Together these used 4.0 vCPU-minutes."]}}